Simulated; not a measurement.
{"formula": "La4Co3FeO12", "space_group": "P-1", "property": "refractive index and optical absorption", "method": {"name": "r²SCAN+U by independent particles, moved to HSE06's gap, without excitons, local fields, phonons or spin–orbit coupling", "program": "dft", "known_error": "We have no test on magnets, and in our tests on 54 other crystals with direct gaps over 1.2 eV, it missed the refractive index measured below the gap by 3% on average."}, "notes": ["In a magnet one shift for all transitions is crude, and those within an ion's own shell, which colour many such crystals, are missing. r²SCAN+U misplaces the f levels of La, so the transitions from or to them are unreliable.", "The onsets share the error of HSE06's gap. In our tests on 44 magnetic insulators of 3d metals, HSE06 missed the measured gap, mostly an edge of absorption, by 0.7 eV on average, and was usually too wide.", "Coordinates of k are in the reciprocal axes of the conventional cell.", "The remaining notes are on the crystal's structure and ground state.", "In our tests on oxides, the gap in r²SCAN with a U missed measured ones by 0.5 eV on average, and was about as often too wide as too narrow.", "r²SCAN+U can choose the wrong magnetic order, or give one to a crystal that really has none."], "structure": {"cell": {"a": 5.451, "b": 5.518, "c": 7.669, "alpha": 90.12, "beta": 91.09, "gamma": 89.95}, "sites": [["La", "2i", 0.0048, 0.5002, 0.7526], ["La", "2i", 0.4978, 0.0014, 0.2493], ["Co", "1a", 0, 0, 0], ["Co", "1b", 0, 0, 0.5], ["Co", "1e", 0.5, 0.5, 0], ["Fe", "1h", 0.5, 0.5, 0.5], ["O", "2i", 0.0022, 0.0527, 0.2489], ["O", "2i", 0.216, 0.7063, 0.0249], ["O", "2i", 0.218, 0.2726, 0.5277], ["O", "2i", 0.292, 0.2183, 0.9721], ["O", "2i", 0.2739, 0.7834, 0.4744], ["O", "2i", 0.4993, 0.555, 0.7537]], "relaxed_in": "r²SCAN+U (U = 2.3 eV on Co and 2.5 eV on Fe)", "starting_structure": "a calculated one from the Materials Project"}, "values": {"refractive_index_at_long_wavelengths": 2.39, "electronic_permittivity": 5.73, "refractive_index_at_589_nm": 2.54, "refractive_index_at_589_nm_by_polarisation": {"at 12° from a": 2.48, "at 5° from b": 2.52, "at 12° from c": 2.62}, "birefringence_at_long_wavelengths": 0.102, "birefringence_at_589_nm": 0.138, "abbe_number": null, "onset_of_direct_absorption_at_1_per_μm_eV": 2.8, "onset_above_band_gap_eV": 0.47, "onset_of_direct_absorption_at_10_per_μm_eV": 3.36, "direct_absorption_at_589_nm_per_μm": 0, "efficiency_of_an_ideal_solar_cell_0.5_μm_thick_by_direct_absorption_percent": 5.9}, "ground_state": {"method": "r²SCAN+U", "program": "dft", "energy_above_hull_meV_per_atom": 0, "magnetic_order": "ferromagnetic", "kind_of_order_is_decided_in_this_method": false}, "notes_on_the_results": {"notes": ["Every transition is moved up by 1.07 eV, which makes the least direct gap 2.74 eV, as in HSE06. The band gap in HSE06 is 2.33 eV, and without phonons nothing is absorbed between the two.", "The transition across r²SCAN+U's least direct gap, at the zone-boundary point k = (0.5, 0.5, 0), is forbidden or nearly so: its Kane energy 2|p|²/m is under 0.01 eV. No transition at that point up to 3.0 eV higher has a mean Kane energy of 1 eV.", "The polarisations' onsets lie close together: their spread, from where one reaches 1 per μm to where all do, is 0.05 eV.", "Up to 10 eV, the mean ε₂, smoothed, has peaks of 7.0 at 4.1 eV and 4.8 at 7.6 eV.", "The mean index rises by 0.1571 from 656 to 486 nm, for an Abbe number of 9.8, which doesn't count, since the crystal absorbs at or near those wavelengths.", "Sunlight (AM1.5G) offers 8.5 mA/cm² above the band gap of 2.33 eV, of which a film 500 nm thick on a mirror, with no reflection at its front, absorbs 3.2 by direct transitions. With only the radiative loss of a perfect absorber with that gap, a film's efficiency would be 5.9%."]}, "run_times": {"this_property": ["HSE06 single point with band energies (20 atoms, 32 k-points, bands at 2 k-points, spin-polarised): 99 s on 16 vCPUs (AMD EPYC).", "r²SCAN+U single point with independent-particle optics, 2 runs (20 atoms, 196 k-points, spin-polarised): 4.3 min (1 k-point for the optics, 96 empty bands) and 51 min (122 empty bands) on 16 vCPUs (AMD EPYC).", "Together these used 15 vCPU-hours."]}}